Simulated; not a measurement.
{"formula": "Cu5GeP", "space_group": "P4/mmm", "property": "plasma frequency and Fermi velocity", "method": {"name": "r²SCAN", "program": "The DFT code and BoltzTraP2 26.3.1", "known_error": "In our tests on 28 metals, its plasma frequencies missed the measured ones by 13% in the median and were mostly too high, most of all in the magnets Fe and FeSn, at 1.7 and 2.6 times the measured."}, "notes": ["BoltzTraP2 interpolated the bands from 220 irreducible k-points. The sums over the Fermi surface are at 300 K, without spin–orbit coupling. The plasma frequency is Drude's, unscreened. All electrons are taken to have one mean free path λ, which isn't calculated. Correlations that make electrons heavier are left out."], "values": {"plasma_frequency_eV": 6.03, "rms_fermi_velocity_1e5_m_per_s": 8.36, "resistivity_times_mean_free_path_1e-16_ohm_m2": 11.6, "lowest_plasma_frequency_eV": 5.55, "highest_plasma_frequency_eV": 6.25, "resistivity_times_mean_free_path_along_best_axis_1e-16_ohm_m2": 11.0, "resistivity_times_mean_free_path_along_worst_axis_1e-16_ohm_m2": 13.1}, "structure": {"cell": {"a": 3.868, "c": 6.021}, "sites": [["Cu", "1a", 0, 0, 0], ["Cu", "4i", 0, 0.5, 0.2812], ["Ge", "1c", 0.5, 0.5, 0], ["P", "1b", 0, 0, 0.5]], "relaxed_in": "r²SCAN", "starting_structure": "a calculated one from the Alexandria database"}, "ground_state": {"method": "r²SCAN", "program": "dft", "energy_above_hull_meV_per_atom": 34, "magnetic_order": "none"}, "notes_on_the_results": {"notes": ["The plasma frequency is 6.25 eV in the ab plane and 5.55 along c, with a root mean square of 6.03. On their own k-mesh, these sums have 0.26 states per eV and atom at the Fermi level.", "The resistivity times λ is 11.0 × 10⁻¹⁶ Ω m² in the ab plane and 13.1 along c, with a harmonic mean of 11.6."]}, "run_times": {"this_property": ["r²SCAN single point with band energies, 3 runs (7 atoms, 490 k-points): from 14 s (bands at 90 k-points) to 21 s (bands at 320 k-points) on 4 vCPUs (AMD EPYC), summing to 50 s.", "BoltzTraP2, band interpolation and Boltzmann transport, 2 runs (7 atoms, 4 bands): 11 s (220 irreducible k-points) and 14 s (90 irreducible k-points) on 4 vCPUs (Intel Xeon).", "Together these used 5.0 vCPU-minutes."]}}